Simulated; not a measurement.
{"formula": "HfAgAuZn", "space_group": "F-43m", "property": "Mössbauer parameters", "of": {"nucleus": "197Au"}, "method": {"name": "r²SCAN", "program": "dft", "known_error": "In our tests on ten salts, and no alloy, its splittings missed the measured ones by 0.4 mm/s on average, and by as much where they were small."}, "notes": ["The parameters are for atoms at rest. They are calculated with harder PAW data than usual. Velocities are for the γ ray of 77.3 keV.", "The line was fitted to shifts from −1.47 to +2.45 mm/s, so one outside that range may be further off.", "The values leave out spin–orbit coupling."], "structure": {"cell": {"a": 6.519}, "sites": [["Hf", "4a", 0, 0, 0], ["Ag", "4c", 0.25, 0.25, 0.25], ["Au", "4d", 0.75, 0.75, 0.75], ["Zn", "4b", 0.5, 0.5, 0.5]], "relaxed_in": "r²SCAN", "starting_structure": "a calculated one from the Alexandria database"}, "values": {"sites": {"Au": {"isomer_shift_mm_per_s": null, "quadrupole_splitting_mm_per_s": 0}}}, "ground_state": {"method": "r²SCAN", "program": "dft", "energy_above_hull_meV_per_atom": 91, "magnetic_order": "none"}, "notes_on_the_results": {"notes": ["At Au the isomer shift comes out as +5.01 mm/s.", "By Löwdin's projections, Au's d orbitals hold 9.55 electrons. These counts move charge from anions to cations, so they compare only between sites with like neighbours, and to about 0.03 electron.", "The isomer shift is against a source in Pt, from the density at the nucleus by a straight line that is fitted to the measured shifts of 12 sites. It misses those by nearly a fifth of their range, so the shift isn't given as a value."]}, "run_times": {"this_property": ["r²SCAN single point with electric field gradients, 2 runs (4 atoms, 800 eV cutoff): 48 s (18×18×18 k-mesh) and 97 s (24×24×24 k-mesh) on 4 vCPUs (AMD EPYC).", "r²SCAN single point (4 atoms, 15×15×15 k-mesh): 21 s on 4 vCPUs (AMD EPYC).", "Together these used 11 vCPU-minutes."]}}